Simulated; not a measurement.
{"formula": "V5Ge3", "space_group": "I4/mcm", "property": "dilute substitutional solute", "of": {"solute": "C", "on_the_site_of": "Ge"}, "method": {"name": "r²SCAN supercell, relaxed in a fixed cell and corrected for its strain", "program": "dft", "known_error": "In pure non-magnetic metals, plain r²SCAN missed 22 measured heats of solution by 0.13 eV on average and up to 0.5, 32 changes of volume by 0.6 Å³ and up to 3.8, with transition metals' the worst, and 18 bindings with a vacancy by 0.07 eV and up to 0.2, and all three heats at saturation were 0.3 to 0.7 eV too high; no compound was checked; no magnet was checked in this functional."}, "notes": ["One atom of C took the place of one of Ge in an antiferromagnetic supercell of 48 atoms that repeats every 9.6 Å, and the atoms were relaxed in the fixed cell. Each of two unlike sites was calculated.", "An element's sites are numbered in the order in which the structure lists them.", "The remaining notes are on the crystal's structure and ground state.", "r²SCAN can give a metal moments that are too large, or that the real one lacks, and can choose the wrong order."], "caution": "The crystal's structure or ground state is in some doubt; see the notes after the results.", "values": {"heat_of_solution_from_its_element_eV": null, "heat_of_solution_at_saturation_eV": null, "change_of_volume_Å3_per_solute_atom": null}, "structure": {"cell": {"a": 9.584, "c": 4.824}, "sites": [["V", "4b", 0, 0.5, 0.25], ["V", "16k", 0.0763, 0.228, 0], ["Ge", "4a", 0, 0, 0.25], ["Ge", "8h", 0.165, 0.665, 0]], "relaxed_in": "r²SCAN", "starting_structure": "a calculated one from the Materials Project"}, "ground_state": {"method": "r²SCAN", "program": "dft", "energy_above_hull_meV_per_atom": 0, "magnetic_order": "antiferromagnetic"}, "notes_on_the_results": {"notes": ["With the C on Ge1, a check fails. It changes the moments of atoms over 5.1 Å away by up to 0.3 μB, so the supercell has left the crystal's magnetic state. So the numbers below are only as calculated, and none counts as a value.", "Its heat of solution on Ge1 is 0.94 eV, counted from graphite (space group P6_3/mmc). That is for the growth of the host that favours the solute most, with a chemical potential, counted from the element at 0 K, of −0.61 eV for Ge, in equilibrium with solid V₃Ge from the Materials Project. The heat would be 1.59 eV on Ge2. At saturation the heat on Ge1 is 2.38 eV, with chemical potentials, counted from the elements at 0 K, of −1.43 eV for C and −0.61 eV for Ge, in equilibrium with solid V₃Ge from the Materials Project and solid V₁₀Ge₆C (structure by analogy). That heat depends on how stable solid V₁₀Ge₆C really is, for which only a predicted structure was used. The higher the heat at saturation, the less dissolves there. The other elements' sites weren't calculated, and may be cheaper.", "With the C on Ge1, relaxing moves the nearest atoms: 2 Ge by 0.07 Å inwards; 8 V by 0.19 Å inwards. The C stays on the site, and as nearest neighbours has 2 Ge at 2.35 Å and 8 V at 2.41 Å. By the cell's stress and the host's bulk modulus, each atom of C would shrink the crystal by 11.9 Å³, or 86% of a mean atom's volume. For the fixed cell's strain, 0.06 eV has been taken off its energy there. For a large misfit, larger cells changed the heats by up to 0.2 eV in our three tests, and may change them by more. The C has next to no moment.", "On Ge2 the C would change the volume by −11.1 Å³, and has 10 V at 2.26 to 2.68 Å.", "No site between the atoms was calculated, and C usually prefers one in a metal. Each cell was relaxed again after the C had been pushed 0.3 Å off its place, so that no symmetry could hold it. That relaxation gained 0.02 eV for the lone C on Ge1, but a later run or check failed there, so the results above leave that out. A lower form may still have been missed. Zero-point motion and the entropy of vibrations are left out.", "The remaining notes are on the crystal's structure and ground state.", "Learned potentials relaxed some other structures of this formula and put them higher, and DFT didn't calculate them, so one may still be lower."]}, "run_times": {"this_property": ["Choice of a supercell: 2 s on 16 vCPUs (AMD EPYC).", "r²SCAN single point (16 atoms, 648 k-points, spin-polarised): 28 s on 16 vCPUs (AMD EPYC).", "r²SCAN single point, 5 runs (spin-polarised): from 29 s (16 atoms, 648 k-points) to 9.2 min (48 atoms, 6×6×6 k-mesh) on 16 vCPUs (AMD EPYC), summing to 18 min.", "r²SCAN relaxation in a fixed cell, 7 runs (48 atoms, 3×3×3 k-mesh, spin-polarised): from 50 s (4 steps) to 6.9 min (7 steps) on 16 vCPUs (AMD EPYC), summing to 22 min.", "Together these used 11 vCPU-hours.", "Its runs, timed or not, include those on the perfect crystal, but not any shared ones behind its elements' energies and its competing phases."]}}